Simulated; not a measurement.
{"formula": "Hf2Zr3Rh", "space_group": "Cmmm", "property": "plasma frequency and Fermi velocity", "method": {"name": "r²SCAN", "program": "The DFT code and BoltzTraP2 26.3.1", "known_error": "In our tests on 28 metals, its plasma frequencies missed the measured ones by 13% in the median and were mostly too high, most of all in the magnets Fe and FeSn, at 1.7 and 2.6 times the measured."}, "notes": ["BoltzTraP2 interpolated the bands from 704 irreducible k-points. The sums over the Fermi surface are at 300 K, without spin–orbit coupling. The plasma frequency is Drude's, unscreened. All electrons are taken to have one mean free path λ, which isn't calculated. Correlations that make electrons heavier are left out."], "values": {"plasma_frequency_eV": 3.85, "rms_fermi_velocity_1e5_m_per_s": 3.46, "resistivity_times_mean_free_path_1e-16_ohm_m2": 12.7, "lowest_plasma_frequency_eV": 3.01, "highest_plasma_frequency_eV": 4.64, "resistivity_times_mean_free_path_along_best_axis_1e-16_ohm_m2": 9.45, "resistivity_times_mean_free_path_along_worst_axis_1e-16_ohm_m2": 18.8}, "structure": {"cell": {"a": 4.974, "b": 15.094, "c": 3.354}, "sites": [["Hf", "4i", 0, 0.3589, 0], ["Zr", "2a", 0, 0, 0], ["Zr", "4j", 0, 0.1797, 0.5], ["Rh", "2c", 0.5, 0, 0.5]], "relaxed_in": "r²SCAN", "starting_structure": "a calculated one from the Alexandria database"}, "ground_state": {"method": "r²SCAN", "program": "dft", "energy_above_hull_meV_per_atom": 68, "magnetic_order": "none"}, "notes_on_the_results": {"notes": ["The plasma frequency is 4.64 eV along c, 3.74 along a and 3.01 along b, with a root mean square of 3.85. On their own k-mesh, these sums have 1.00 states per eV and atom at the Fermi level.", "The resistivity times λ is 9.45 × 10⁻¹⁶ Ω m² along c, 12.9 along a and 18.8 along b, with a harmonic mean of 12.7."]}, "run_times": {"this_property": ["r²SCAN single point with band energies (6 atoms, 360 k-points, bands at 112 k-points): 14 s on 4 vCPUs (AMD EPYC).", "r²SCAN single point with band energies, 4 runs (6 atoms, 360 k-points): from 9 s (bands at 288 k-points) to 13 s (bands at 320 k-points) on 16 vCPUs (AMD EPYC), summing to 44 s.", "BoltzTraP2, band interpolation and Boltzmann transport, 3 runs (6 atoms, 7 bands): from 3 s (112 irreducible k-points) to 5 s (704 irreducible k-points) on 4 vCPUs (AMD EPYC), summing to 11 s.", "Together these used 13 vCPU-minutes."]}}